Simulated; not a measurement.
{"formula": "Rh3Ir", "space_group": "Cmmm", "property": "orbital make-up of the electronic states", "method": {"name": "r²SCAN, with Löwdin's projections of the states", "program": "our DFT code", "known_error": "In our tests on 61 crystals, our DFT code and VASP agreed within 0.05 eV on a centre and 1 point on a share nine times in ten, but another choice of orbitals often changes a share by 10 to 60% of itself, and typically moves a centre by 0.1 eV, or by 0.3 for an early metal's d and 0.7 for a metal's p."}, "notes": ["Our DFT code projects the states on free atoms' orbitals, made orthogonal by Löwdin's method, and our own script averages over energy, so counts and shares are approximate.", "A shell's centre is the mean energy of the middle 80% of its filled states, over all its element's atoms, and its marks are the means around their 10% and 90% points. Its count includes its share of the bonds, so a formally empty shell has one too.", "Energies are from the Fermi level, and states are counted down to −12 eV. A shell may have gaps between its marks, so its centre is a mean and needn't be a level. Weight in a distant band can pull a mark far out, and the centre too.", "Densities of states are of both spins, and are converged to about 5%, except beside narrow peaks and in dips. Those at the Fermi level are averaged over about 0.1 eV, so beside a steep edge they take in its tail.", "The rest of the states lies in shells that aren't named, such as most elements' outer s, or in no orbital, as between the atoms. Most metals' empty p shells aren't projected on, so their neighbours' counts and shares take in part of that weight.", "These states are calculated without spin–orbit coupling, which would split Ir 5d."], "structure": {"cell": {"a": 5.387, "b": 7.627, "c": 2.693}, "sites": [["Rh", "2a", 0, 0, 0], ["Rh", "4f", 0.25, 0.25, 0.5], ["Ir", "2b", 0.5, 0, 0]], "relaxed_in": "r²SCAN", "starting_structure": "a calculated one from the Alexandria database"}, "values": {"filled_shells": {"Rh 4d": {"electrons_per_atom": 8.1, "centre_eV": -3.24, "lower_mark_eV": -5.8, "upper_mark_eV": -0.8}, "Ir 5d": {"electrons_per_atom": 7.8, "centre_eV": -3.65, "lower_mark_eV": -6.1, "upper_mark_eV": -0.8}}, "states_at_the_fermi_level_per_eV_per_atom": 1.16, "mean_states_per_eV_per_atom_in_ranges_from_the_fermi_level": {"−1.5 to 0 eV": 1.16, "−0.3 to 0 eV": 1.1, "0 to 0.3 eV": 1.29, "0 to 1.5 eV": 1.07}, "shares_at_the_fermi_level_percent": {"Rh 4d": 73, "Ir 5d": 22, "the rest": 4}, "states_at_the_fermi_level_per_eV_per_atom_of_its_element": {"Rh 4d": 1.14, "Ir 5d": 1.04}}, "ground_state": {"method": "r²SCAN", "program": "our DFT code", "energy_above_hull_meV_per_atom": 6, "magnetic_order": "none"}, "notes_on_the_results": {"notes": ["Within 1.5 eV of the Fermi level the density of states, per eV and atom and averaged over about 0.1 eV, is highest (1.74) at +0.50 eV. Within 1.5 eV of the Fermi level it is lowest (0.24) at the upper end of that range."]}, "run_times": {"this_property": ["Our DFT code, r²SCAN single point with density of states (4 atoms, 832 k-points, 5,400-point k-mesh for the density of states): 55 s on 4 vCPUs (Intel Xeon)."]}}